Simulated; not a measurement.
{"formula": "PbVO3Cl", "space_group": "Pnma", "property": "the gap, split-off energies, and Rashba and valley splittings of an insulator", "method": {"name": "a study of the band edges with spin–orbit coupling, starting from the crystal as relaxed in r²SCAN+rVV10", "program": "dft", "settings": {"functional": "r2SCAN"}, "run_in": "r²SCAN with spin–orbit coupling", "as_run": ["The DFT code calculated the crystal again in r²SCAN with spin–orbit coupling, self-consistently and with no atom moved."], "in_general": "The DFT code finds the band edges self-consistently with spin–orbit coupling, on the ground state's structure. A Rashba or other linear coefficient is half the slope at which the spins' branches part, from where time reversal joins them. In r²SCAN, split-off energies lie typically 5% under the measurements in Carrier and Wei (arXiv:cond-mat/0403409). One giant Rashba splitting matches Sakano's photoemission (arXiv:1205.3005). The gaps are too narrow. The DFT code gives the levels and spins. Our own scripts take their differences and slopes, and take the crystal field out of a split-off energy by Hopfield's model."}, "notes": ["The DFT code calculated the crystal again in r²SCAN with spin–orbit coupling, self-consistently and with no atom moved.", "The crystal has an inversion, which with time reversal keeps every level twofold, so no band's spins are split."], "structure": {"cell": {"a": 10.026, "b": 5.247, "c": 7.093}, "sites": [["Pb", "4c", 0.1743, 0.25, 0.1051], ["V", "4c", 0.0287, 0.25, 0.5684], ["O", "4c", 0.1404, 0.25, 0.7313], ["O", "8d", 0.0894, 0.0061, 0.3875], ["Cl", "4c", 0.3951, 0.25, 0.4461]], "relaxed_in": "r²SCAN+rVV10", "starting_structure": "a measured one from the Crystallography Open Database"}, "values": {"band_gap_with_spin–orbit_coupling_in_r²SCAN_in_eV": 2.27, "split-off_energy_of_the_valence_edge_in_r²SCAN_in_eV": null, "spin_splitting_at_the_valence_edge_in_r²SCAN_in_meV": 0, "linear_coefficient_of_the_valence_edge's_spin_splitting_in_r²SCAN_in_eV_Å": 0, "share_of_Rashba's_pattern_in_the_valence_edge's_spins_in_r²SCAN_in_%": 0, "share_of_the_valence_edge's_spins_on_one_axis_in_r²SCAN_in_%": null, "overall_share_of_the_valence_edge's_spins_on_one_axis_in_r²SCAN_in_%": null, "split-off_energy_of_the_conduction_edge_in_r²SCAN_in_eV": null, "spin_splitting_at_the_conduction_edge_in_r²SCAN_in_meV": 0, "linear_coefficient_of_the_conduction_edge's_spin_splitting_in_r²SCAN_in_eV_Å": 0, "share_of_Rashba's_pattern_in_the_conduction_edge's_spins_in_r²SCAN_in_%": 0, "share_of_the_conduction_edge's_spins_on_one_axis_in_r²SCAN_in_%": null, "overall_share_of_the_conduction_edge's_spins_on_one_axis_in_r²SCAN_in_%": null, "valley_splitting_of_the_valence_edge_in_r²SCAN_in_meV": 0}, "notes_on_the_results": {"notes": ["Band gap with the coupling: 2.27 eV, indirect, from a point near k = (0.17, 0, 0) to a point near k = (0, 0, 0.46), against 2.29 eV without it. Here k is in the reciprocal axes of the conventional cell.", "Without the coupling, neither edge is a threefold level that lies clear of the other bands, so no split-off energy is given."]}, "run_times": {"this_calculation": ["r²SCAN single point (24 atoms, 36 k-points): 14 s on 4 vCPUs (AMD EPYC).", "r²SCAN single point (24 atoms, 108 k-points): 11 s on 16 vCPUs (AMD EPYC).", "r²SCAN single point with band energies, 2 runs (24 atoms, 36 k-points): 13 s (bands at 46 k-points) and 15 s (bands at 64 k-points) on 16 vCPUs (AMD EPYC).", "r²SCAN single point with band energies (24 atoms, 36 k-points, bands at 16 k-points): 22 s on 4 vCPUs (AMD EPYC).", "r²SCAN+SOC single point with band energies (24 atoms, 36 k-points, with a search for the band edges over many further k-points): 25 s on 16 vCPUs (AMD EPYC).", "Together these used 19 vCPU-minutes."]}}